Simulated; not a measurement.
{"formula": "La4CTe", "space_group": "C2/c", "property": "electric field gradients and quadrupole couplings", "method": {"name": "r²SCAN", "program": "dft", "known_error": "In our tests on 74 crystals, none a known magnet or with a U, 83 quadrupole couplings lay typically 10% from the measured ones, but small ones can be far off, and in four salts with nearly degenerate d orbitals Fe's Mössbauer splittings were mostly 1.6 to 3 times too large."}, "notes": ["The gradients are for atoms at rest. Vzz is the tensor's principal value of largest size. A coupling is the size of eQVzz/h, for the isotope's tabulated quadrupole moment Q (Stone, IAEA, INDC(NDS)-0833, 2021). A site's number counts its element's sites in the structure's order.", "Spin–orbit coupling is left out, which can move the gradients at and beside Te. In our tests it moved some heavy elements' by next to nothing, and Bi's in Bi₂Se₃ by over half.", "The gradients are those of the magnetic state, whose order, uneven filling of the orbitals or slight distortion can give a site a gradient or an asymmetry that the structure's symmetry forbids. Where it makes a site's atoms differ, the largest is given. An NQR line leaves out the hyperfine field of that order, which would split it."], "caution": "Some of these results are doubtful; see the notes after them.", "structure": {"cell": {"a": 8.762, "b": 14.943, "c": 6.714, "beta": 121.65}, "sites": [["La", "8f", 0.1243, 0.2022, 0.1528], ["La", "8f", 0.2119, 0.0486, 0.7004], ["C", "4e", 0, 0.0646, 0.25], ["Te", "4e", 0, 0.6165, 0.25]], "relaxed_in": "r²SCAN", "starting_structure": "a calculated one from the Alexandria database"}, "values": {"sites": {"La1": {"Vzz_1e21_V_per_m2": 13.2, "asymmetry": 0.85, "Vzz_axis": "at 78° to its shortest bond (to C)", "isotope": "139La", "quadrupole_coupling_size_MHz": 66.0, "highest_NQR_line_MHz": 13.0}, "La2": {"Vzz_1e21_V_per_m2": 12.8, "asymmetry": 0.42, "Vzz_axis": "at 86° to its shortest bond (to C)", "isotope": "139La", "quadrupole_coupling_size_MHz": 63.7, "highest_NQR_line_MHz": 13.4}, "C": {"Vzz_1e21_V_per_m2": -0.43, "asymmetry": 0.56}, "Te": {"Vzz_1e21_V_per_m2": -0.99, "asymmetry": 0.52}}}, "ground_state": {"method": "r²SCAN", "program": "dft", "energy_above_hull_meV_per_atom": 66, "magnetic_order": "ferromagnetic", "kind_of_order_is_decided_in_this_method": false}, "notes_on_the_results": {"notes": ["At C and Te, a coarser mesh of k-points may change the gradient by up to a quarter, or by 0.04 × 10²¹ V/m² where it is small.", "Where the asymmetry is near 1, Vzz's sign and axis say little.", "The remaining notes are on the crystal's structure and ground state.", "The magnetic order is undecided, since a rougher run with opposed spins, which are slight within the atomic spheres, ended near or below parallel spins and wasn't followed up. DFT often gives a metal weak moments that the real one lacks, so this one's may not be real."]}, "run_times": {"this_property": ["r²SCAN single point with electric field gradients, 2 runs (12 atoms, spin-polarised): 70 s (240 k-points) and 2.3 min (480 k-points) on 16 vCPUs (AMD EPYC)."]}}